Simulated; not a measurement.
{"material": "amorphous SiO₂/largely crystalline HfO₂ with an oxide layer of 50% Al and 50% Mg, at 3.6×10¹⁴ cations/cm²", "family": "thinner and thicker dipole layers between amorphous silica and largely crystalline hafnia", "design": {"dopant": "Mg", "codopant": "Al", "share": 50, "cations": 4}, "added_cations_1e14_per_cm2": {"Al": 1.81, "Mg": 1.81}, "method": "Learned potentials made this structure. NEP89 quenched the two films, and PET-MAD relaxed them, and then, with every mass set to 25 u, melted the middle of the stack at 5000 K, held it at 3200 K for 4.5 ps, cooled it to 1400 K in 9 ps and then to 100 K, and relaxed it. r²SCAN at 500 eV (PAW, Γ point, dipole correction) then relaxed it for up to 12 steps, towards 0.12 eV/Å. Atoms tagged 0 stayed where the potentials put them, and those tagged 2 moved as one body. The undoped stacks' and crystalline oxides' values were calculated beforehand in the DFT code, with the same PAW files. A threshold shift is the vacuum step of a blank, which is the same stack with a layer of HfO₂, less this stack's. The blank's layer has as many cations as this one. What HSE06 adds to the blank is taken from a blank with eight. No cell was tested for whether bonds still join the silica to the hafnia.", "check_against_measurements": "At this dose the method failed its check. With La, Al and Y, mean shifts from the blank were 0.165 V off, where predicting no shift gives 0.166, though the three came out in the measured order. From the stack with no layer, which wasn't the check's zero, they were 0.05 V off. The measured values were interpolated or scaled from other doses, and the other elements and quantities are unchecked at this one. Measured with Al alone, in other stacks: +40 mV for each 10¹⁴/cm² (Suarez-Segovia et al., IEEE Electron Device Letters), and +0.12 V for 0.56 nm of its oxide (Zheng et al., IEEE Transactions on Electron Devices, 2022). Measured with Mg alone, in other stacks: −0.2 V (Ritzenthaler et al., ICICDT 2015) and −0.5 V (Sato et al., VLSI Symposium 2008), both at unknown doses.", "limits": "There is no silicon channel, gate metal or fixed charge, and the layer was put at the interface by hand. The potentials have no explicit long-range electrostatics. PET-MAD's energies favour large dipoles more than r²SCAN's do, so it probably exaggerates differences between layers. The slab's free faces can set its gap. The melt's height is fixed by an assumed volume for each oxide, which the added thickness mostly repeats.", "note": "This is one small glass. Its step scatters from glass to glass by 0.6 to 1.2 V, depending on the layer, so only the mean of many is a prediction. A state's shares are as the DFT code divides it among the atoms, and another division would give other shares.", "zero_of_the_shifts": "The blank only adds HfO₂ to HfO₂, which should shift nothing, yet its vacuum step lies 0.21 ± 0.05 V from that of the stack with no layer, for an unknown cause. So the zero of these shifts is unsure by about that much, and those from the blank were mostly more negative than the measured ones. This layer's mean shift is negative from the blank and positive from the stack with no layer, so the calculation doesn't show which way it moves a threshold.", "threshold_shift_of_all_cells_V": {"mean": -0.054, "standard_error": 0.075, "cells": 126, "mean_from_the_stack_with_no_layer": 0.156}, "r2SCAN": {"vacuum_step_hafnia_less_silica_eV": -1.795, "slab_gap_eV": 3.528, "highest_filled_state_shares": {"O": 0.95, "Si": 0.03, "Hf": 0.0, "Al": 0.0, "Mg": 0.02}, "lowest_empty_state_shares": {"O": 0.4, "Si": 0.0, "Hf": 0.6, "Al": 0.0, "Mg": 0.0}, "threshold_shift_V": 0.608, "largest_force_left_eV_per_angstrom": 0.098, "dopants": {"Al": {"effective_coordination_number": 3.94, "oxygen_bond_angstrom": 1.793, "share_of_its_oxygens_on_Si": 0.67, "share_of_its_oxygens_on_Hf": 0.56}, "Mg": {"effective_coordination_number": 3.15, "oxygen_bond_angstrom": 1.95, "share_of_its_oxygens_on_Si": 1.0, "share_of_its_oxygens_on_Hf": 0.29}}, "Si_O_Si_bridges": 38, "oxygens_on_one_Si": 20, "O_O_bonds": 0}, "structure_from_the_learned_potentials": {"cell_angstrom": [10.5, 10.5, 28.0], "elements": "O O O O O O Si O O O O O Si Si O O Si O O Si O O Si Si O O O Si O Si Si O O O O O Si O O O Si O O Si Si Si O Si Si Si Si Si O O Si Si O O O O O Si O O Si O O O O O O O Hf O Hf Hf O Hf Hf Hf O Hf O O O O O O O Hf Hf O Hf Hf O O O O Hf O O O Hf O O O O Hf O O O O O Hf O O O Hf Hf Hf O Hf O O O Hf Hf O O O O O O O O O O Hf Hf O O O Hf O O O Al O O Al Mg Mg O", "tags": "110111010000111101000011111101010110011010100010111110011111100110000001211121212222122121212111212211212112111221112111122221221122122221211122111111111", "positions_angstrom": [[0.092, 3.125, 11.91], [2.52, 6.495, 14.734], [5.738, 10.232, 6.557], [4.788, 5.916, 11.513], [1.904, 9.128, 14.399], [4.638, 3.0, 8.886], [6.43, 6.566, 7.785], [10.412, 5.891, 11.684], [1.25, 0.537, 7.67], [0.655, 1.933, 5.55], [3.642, 8.702, 6.995], [6.142, 5.999, 9.307], [5.968, 5.156, 12.445], [5.182, 6.923, 10.269], [10.075, 1.287, 9.357], [5.68, 0.653, 12.918], [0.728, 7.141, 8.186], [2.253, 1.907, 9.679], [9.621, 7.134, 5.64], [8.644, 1.46, 8.524], [10.139, 5.967, 7.944], [3.02, 0.403, 5.877], [2.969, 8.015, 15.019], [3.428, 1.569, 15.098], [9.219, 0.177, 15.303], [8.451, 1.694, 12.652], [6.169, 8.043, 10.913], [0.792, 4.601, 12.192], [0.461, 9.756, 5.444], [7.456, 7.714, 11.919], [0.999, 1.764, 8.707], [0.85, 8.518, 12.092], [2.16, 6.698, 7.534], [0.774, 7.435, 9.78], [0.759, 4.759, 13.826], [4.944, 6.432, 7.071], [1.363, 0.512, 6.054], [7.762, 2.465, 9.384], [0.479, 0.549, 12.958], [7.773, 0.113, 8.298], [3.856, 1.728, 9.376], [8.379, 9.39, 6.128], [6.867, 4.606, 16.83], [7.14, 9.61, 7.185], [4.124, 10.233, 6.935], [3.674, 7.267, 7.706], [6.305, 3.653, 11.89], [10.28, 2.947, 6.534], [10.483, 7.435, 11.193], [1.51, 9.747, 12.922], [1.752, 0.156, 18.047], [10.018, 1.926, 12.851], [10.042, 2.0, 16.882], [0.056, 8.493, 7.591], [9.87, 8.713, 6.138], [4.098, 0.968, 12.395], [8.905, 7.908, 11.205], [10.251, 2.511, 14.42], [2.943, 7.892, 16.669], [2.303, 4.75, 11.794], [6.36, 2.83, 14.505], [9.252, 5.818, 6.587], [8.962, 2.128, 7.073], [7.263, 8.637, 13.218], [10.361, 4.103, 14.97], [9.746, 4.379, 5.944], [3.961, 7.389, 9.301], [6.796, 8.162, 7.848], [7.65, 5.815, 6.993], [4.055, 0.388, 8.428], [0.745, 3.134, 7.85], [4.407, 1.438, 10.911], [5.219, 6.704, 21.025], [8.91, 4.359, 18.344], [5.236, 0.61, 17.186], [5.974, 9.581, 14.365], [5.218, 2.82, 22.499], [6.945, 8.121, 18.382], [3.468, 4.116, 22.129], [8.647, 5.846, 16.897], [1.719, 2.82, 22.501], [6.97, 9.367, 22.126], [10.469, 0.337, 20.74], [6.968, 2.866, 20.544], [4.425, 0.293, 15.243], [5.221, 8.072, 22.496], [5.218, 0.012, 22.551], [3.272, 10.431, 17.561], [3.467, 2.865, 20.544], [1.959, 5.84, 17.024], [3.469, 9.366, 22.126], [6.721, 10.0, 16.168], [6.966, 4.116, 22.129], [0.052, 3.153, 18.392], [8.66, 9.426, 18.242], [8.973, 4.864, 15.171], [3.469, 0.338, 20.737], [4.161, 2.489, 16.321], [8.717, 6.702, 21.027], [10.472, 8.116, 20.54], [0.535, 10.162, 17.086], [8.711, 1.804, 18.948], [10.469, 9.364, 22.128], [1.622, 1.615, 18.771], [3.47, 5.588, 20.74], [5.434, 9.532, 18.411], [1.673, 9.413, 19.095], [1.718, 6.702, 21.024], [0.653, 4.286, 16.393], [5.143, 5.166, 13.866], [7.253, 6.127, 12.346], [8.719, 8.071, 22.497], [8.718, 0.013, 22.556], [7.111, 3.307, 18.511], [3.74, 4.893, 16.798], [5.361, 4.274, 18.915], [10.47, 2.864, 20.547], [8.497, 0.565, 17.062], [10.433, 8.311, 18.404], [3.726, 3.432, 18.459], [1.926, 1.371, 15.512], [5.22, 1.453, 21.026], [3.47, 8.115, 20.542], [1.718, 5.262, 22.552], [5.218, 5.262, 22.553], [5.445, 4.12, 15.619], [1.718, 1.452, 21.028], [8.72, 2.821, 22.501], [6.888, 1.867, 17.104], [5.002, 1.75, 18.862], [8.715, 5.262, 22.555], [6.967, 5.588, 20.739], [1.825, 4.276, 18.537], [6.972, 8.116, 20.541], [1.718, 8.07, 22.495], [6.971, 0.34, 20.738], [1.72, 0.011, 22.554], [3.6, 8.452, 18.53], [10.468, 4.116, 22.13], [4.477, 8.291, 14.442], [5.159, 7.119, 18.881], [8.731, 6.982, 18.892], [8.721, 1.453, 21.029], [10.466, 5.588, 20.741], [3.577, 2.063, 13.537], [7.304, 7.242, 16.669], [0.231, 0.998, 15.566], [1.875, 6.937, 18.8], [0.001, 6.914, 16.933], [6.823, 2.214, 12.956], [6.252, 3.427, 9.765], [3.26, 5.604, 13.165], [2.983, 10.273, 12.374]]}, "structure_after_r2SCAN": {"cell_angstrom": [10.5, 10.5, 28.0], "elements": "O O O O O O Si O O O O O Si Si O O Si O O Si O O Si Si O O O Si O Si Si O O O O O Si O O O Si O O Si Si Si O Si Si Si Si Si O O Si Si O O O O O Si O O Si O O O O O O O Hf O Hf Hf O Hf Hf Hf O Hf O O O O O O O Hf Hf O Hf Hf O O O O Hf O O O Hf O O O O Hf O O O O O Hf O O O Hf Hf Hf O Hf O O O Hf Hf O O O O O O O O O O Hf Hf O O O Hf O O O Al O O Al Mg Mg O", "tags": "110111010000111101000011111101010110011010100010111110011111100110000001211121212222122121212111212211212112111221112111122221221122122221211122111111111", "positions_angstrom": [[0.083, 3.062, 11.752], [2.513, 6.47, 14.572], [5.738, 10.232, 6.557], [4.764, 5.884, 11.474], [1.953, 9.112, 14.297], [4.61, 3.028, 8.831], [6.43, 6.566, 7.785], [10.436, 5.829, 11.656], [1.25, 0.537, 7.67], [0.655, 1.933, 5.55], [3.642, 8.702, 6.995], [6.142, 5.999, 9.307], [5.94, 5.106, 12.382], [5.172, 6.914, 10.262], [10.075, 1.281, 9.353], [5.684, 0.571, 12.811], [0.728, 7.141, 8.186], [2.255, 1.903, 9.672], [9.621, 7.134, 5.64], [8.644, 1.46, 8.524], [10.139, 5.967, 7.944], [3.02, 0.403, 5.877], [3.009, 7.972, 14.867], [3.428, 1.505, 14.987], [9.213, 0.148, 15.161], [8.442, 1.638, 12.516], [6.164, 8.017, 10.918], [0.841, 4.506, 12.013], [0.461, 9.756, 5.444], [7.463, 7.653, 11.893], [0.999, 1.764, 8.707], [0.817, 8.474, 12.061], [2.16, 6.698, 7.534], [0.787, 7.412, 9.773], [0.966, 4.594, 13.663], [4.944, 6.432, 7.071], [1.363, 0.512, 6.054], [7.758, 2.468, 9.374], [0.486, 0.517, 12.873], [7.773, 0.113, 8.298], [3.854, 1.747, 9.335], [8.379, 9.39, 6.128], [6.966, 4.549, 16.615], [7.14, 9.61, 7.185], [4.124, 10.233, 6.935], [3.674, 7.267, 7.706], [6.286, 3.623, 11.792], [10.28, 2.947, 6.534], [10.48, 7.374, 11.167], [1.515, 9.711, 12.829], [1.752, 0.127, 17.893], [10.006, 1.878, 12.711], [10.052, 1.98, 16.726], [0.056, 8.493, 7.591], [9.87, 8.713, 6.138], [4.107, 0.91, 12.298], [8.896, 7.811, 11.147], [10.232, 2.491, 14.27], [2.997, 7.843, 16.514], [2.333, 4.655, 11.546], [6.354, 2.742, 14.376], [9.252, 5.818, 6.587], [8.962, 2.128, 7.073], [7.33, 8.585, 13.188], [10.444, 4.082, 14.792], [9.746, 4.379, 5.944], [3.961, 7.389, 9.301], [6.796, 8.162, 7.848], [7.65, 5.815, 6.993], [4.055, 0.388, 8.428], [0.745, 3.134, 7.85], [4.44, 1.446, 10.85], [5.237, 6.704, 20.863], [8.967, 4.367, 18.164], [5.242, 0.577, 17.073], [6.005, 9.532, 14.272], [5.236, 2.82, 22.336], [6.958, 8.101, 18.208], [3.486, 4.116, 21.966], [8.682, 5.839, 16.693], [1.737, 2.821, 22.339], [6.988, 9.367, 21.964], [10.487, 0.337, 20.578], [6.987, 2.866, 20.382], [4.434, 0.238, 15.129], [5.239, 8.072, 22.334], [5.236, 0.012, 22.388], [3.273, 10.392, 17.415], [3.485, 2.865, 20.382], [1.985, 5.821, 16.87], [3.487, 9.367, 21.964], [6.732, 9.952, 16.084], [6.984, 4.116, 21.966], [0.088, 3.145, 18.222], [8.674, 9.412, 18.107], [9.098, 4.932, 14.932], [3.487, 0.338, 20.574], [4.149, 2.434, 16.198], [8.735, 6.702, 20.864], [10.49, 8.117, 20.378], [0.526, 10.128, 16.945], [8.74, 1.806, 18.788], [10.487, 9.364, 21.965], [1.635, 1.593, 18.604], [3.488, 5.589, 20.577], [5.44, 9.515, 18.301], [1.679, 9.399, 18.954], [1.736, 6.702, 20.862], [0.703, 4.241, 16.231], [5.09, 5.069, 13.78], [7.226, 6.076, 12.331], [8.737, 8.071, 22.335], [8.736, 0.013, 22.393], [7.177, 3.31, 18.342], [3.752, 4.851, 16.63], [5.41, 4.24, 18.677], [10.488, 2.864, 20.384], [8.509, 0.544, 16.924], [10.447, 8.297, 18.243], [3.744, 3.413, 18.308], [1.92, 1.319, 15.381], [5.238, 1.453, 20.864], [3.488, 8.116, 20.38], [1.736, 5.262, 22.389], [5.236, 5.262, 22.391], [5.463, 4.042, 15.504], [1.737, 1.452, 20.866], [8.738, 2.822, 22.339], [6.89, 1.843, 16.981], [4.981, 1.722, 18.724], [8.733, 5.262, 22.392], [6.985, 5.588, 20.576], [1.845, 4.273, 18.394], [6.99, 8.117, 20.379], [1.736, 8.071, 22.333], [6.989, 0.34, 20.576], [1.738, 0.012, 22.392], [3.612, 8.432, 18.377], [10.486, 4.116, 21.968], [4.515, 8.237, 14.29], [5.18, 7.096, 18.721], [8.737, 6.966, 18.717], [8.739, 1.454, 20.867], [10.484, 5.589, 20.578], [3.582, 2.006, 13.432], [7.318, 7.216, 16.493], [0.218, 0.987, 15.401], [1.903, 6.928, 18.64], [0.038, 6.9, 16.774], [6.811, 2.16, 12.814], [6.24, 3.45, 9.682], [3.19, 5.462, 13.041], [2.974, 10.232, 12.237]]}, "run_times": ["melt and quench of 2 cells with the learned potential PET-MAD, 64 runs (153 atoms): 1,910 to 5,342 s each on 4 vCPUs (AMD EPYC, Intel Xeon).", "r²SCAN relaxation, 128 runs (153 atoms): 105 to 599 s each on 16 vCPUs (AMD EPYC, Intel Xeon).", "HSE06 single point, 3 runs (153 atoms): 315 to 392 s each on 16 vCPUs (AMD EPYC)."]}